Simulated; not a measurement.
{"formula": "Ac2CoSi3", "space_group": "Fmmm", "property": "magnetic ground state among collinear orders", "method": {"name": "r²SCAN", "program": "dft", "known_error": "On metals of V to Ni other than oxides and halides in our tests, it told rightly whether a magnet has a net moment or is an antiferromagnet in 82 of 96, made strong magnets' net moments 14% too large on average, and gave moments to 13 of 22 that have no magnetic order."}, "notes": ["The moments are spins alone, and a site's is that within a sphere whose radius is about 0.4 of its atom's shortest bond.", "The values with spin–orbit coupling rest on a further run, with no atom moved and the spins started along c. All the others leave it out.", "r²SCAN puts the magnetic metals Cr, Fe and Co too low in energy beside many of their compounds, so one that has been made can seem unstable, most of all where that element is among its competing phases.", "Plain r²SCAN's moments in the antiferromagnetic metals that we tested were about right where the measured ones are large, but 1 to 2 μB too high where those are about 2 μB or less. Plain r²SCAN also gives moments, small or large, to many metals that have no magnetic order."], "caution": "Some of these results are doubtful; see the notes after them.", "structure": {"cell": {"a": 8.328, "b": 9.271, "c": 14.371}, "sites": [["Ac", "8f", 0.25, 0.25, 0.25], ["Ac", "8h", 0, 0.2495, 0], ["Co", "8i", 0, 0, 0.1633], ["Si", "8i", 0, 0, 0.3268], ["Si", "16n", 0.2431, 0, 0.0857]], "relaxed_in": "r²SCAN", "starting_structure": "a calculated one from the Open Quantum Materials Database"}, "values": {"magnetic_order": "antiferromagnetic", "kind_of_order_is_decided_in_this_method": true, "net_moment_μB_per_formula_unit": 0.0, "site_moments_μB": {"Co": [1.27, -1.27]}, "with_spin_orbit": {"sizes_of_spin_moments_μB": {"Co": 1.26}}, "without_it_on_the_same_k_points": {"sizes_of_spin_moments_μB": {"Co": 1.27}}, "list_of_orders": [{"order": "the ground state's order (spins opposed in all of the Co–Co pairs at 4.76 Å, half at 4.79 Å and half at 5.19 Å)", "energy_meV_per_magnetic_atom": -47}, {"order": "spins opposed in none of the Co–Co pairs at 4.76 Å, all at 4.79 Å and none at 5.19 Å", "energy_meV_per_magnetic_atom": -46}, {"order": "spins opposed in all of the Co–Co pairs at 4.76 Å, none at 4.79 Å and none at 5.19 Å", "energy_meV_per_magnetic_atom": -32}, {"order": "spins opposed in none of the Co–Co pairs at 4.76 Å, all at 4.79 Å and all at 5.19 Å", "energy_meV_per_magnetic_atom": -25}, {"order": "no moments", "energy_meV_per_magnetic_atom": 0}]}, "ground_state": {"method": "r²SCAN", "program": "dft", "energy_above_hull_meV_per_atom": 9}, "notes_on_the_results": {"notes": ["By their coarse meshes of k-points, the list's energies can be several meV off.", "The crystal lies 9 meV per atom above another structure of this formula, one built by analogy in space group P6/mmm.", "Spins are opposed in all of the Co–Co pairs at 4.69 Å and in half at 4.85 Å. The spins form (111) layers 1.9 to 3.8 Å apart, two up and two down. Only some starts reach its moments, and DFT often gives such a metal moments that the real one lacks, so this one's may not be real.", "This is the lowest state found from 13 collinear starts. The list's distances and energies, per Co, are from rougher runs with fewer k-points, on the structure relaxed from parallel spins. With the two compared states relaxed and with the full k-points, this state lies 69 meV per Co below the state without moments. The list leaves out further states, from −24 up.", "In its magnetic order, a distortion strains the crystal by up to 0.2% and shifts atoms by up to 0.04 Å, which is averaged out in the structure that is given."]}}